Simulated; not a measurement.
{"formula": "PbIn4S7", "space_group": "Pmn2_1", "property": "electric field gradients and quadrupole couplings", "method": {"name": "r²SCAN+rVV10", "program": "dft", "known_error": "In our tests on 74 crystals, 83 quadrupole couplings of various elements lay typically 10% from the measured ones, and within 25% four times in five, though small ones can be far off."}, "notes": ["The gradients are for atoms at rest. Vzz is the tensor's principal value of largest size. A coupling is the size of eQVzz/h, for the isotope's tabulated quadrupole moment Q (Stone, IAEA, INDC(NDS)-0833, 2021). A site's number counts its element's sites in the structure's order.", "Spin–orbit coupling is left out, which can move the gradients at and beside Pb and In. In our tests it moved some heavy elements' by next to nothing, and Bi's in Bi₂Se₃ by over half.", "We haven't compared a gradient at Pb with measurement, so the known error doesn't cover it.", "The remaining notes are on the crystal's structure and ground state.", "The gap in r²SCAN+rVV10 is typically 20 to 30% too narrow, by our tests.", "With spin–orbit coupling a gap in r²SCAN+rVV10 is usually too narrow, so it needn't be nearer the real one than the gap without."], "structure": {"cell": {"a": 15.83, "b": 6.664, "c": 6.165}, "sites": [["Pb", "2a", 0, 0.0022, 0], ["In", "4b", 0.1194, 0.3464, 0.4686], ["In", "4b", 0.2456, 0.822, 0.4726], ["S", "2a", 0, 0.1245, 0.5614], ["S", "4b", 0.1114, 0.6906, 0.5856], ["S", "4b", 0.1138, 0.3137, 0.0622], ["S", "4b", 0.2419, 0.8121, 0.0638]], "relaxed_in": "r²SCAN+rVV10", "starting_structure": "a calculated one from the Alexandria database"}, "values": {"sites": {"Pb": {"Vzz_1e21_V_per_m2": -20.6, "asymmetry": 0.57}, "In1": {"Vzz_1e21_V_per_m2": -9.29, "asymmetry": 0.41, "Vzz_axis": "at 13° to its shortest bond (to S)", "isotope": "115In", "quadrupole_coupling_size_MHz": 173, "highest_NQR_line_MHz": 28.5}, "In2": {"Vzz_1e21_V_per_m2": -11.6, "asymmetry": 0.23, "Vzz_axis": "at 12° to its shortest bond (to S)", "isotope": "115In", "quadrupole_coupling_size_MHz": 217, "highest_NQR_line_MHz": 36.0}, "S1": {"Vzz_1e21_V_per_m2": -8.4, "asymmetry": 0.15, "isotope": "33S", "quadrupole_coupling_size_MHz": 14.1, "highest_NQR_line_MHz": 7.07}, "S2": {"Vzz_1e21_V_per_m2": -14.7, "asymmetry": 0.31, "isotope": "33S", "quadrupole_coupling_size_MHz": 24.6, "highest_NQR_line_MHz": 12.5}, "S3": {"Vzz_1e21_V_per_m2": -6.99, "asymmetry": 0.46, "isotope": "33S", "quadrupole_coupling_size_MHz": 11.7, "highest_NQR_line_MHz": 6.07}, "S4": {"Vzz_1e21_V_per_m2": -6.09, "asymmetry": 0.24, "isotope": "33S", "quadrupole_coupling_size_MHz": 10.2, "highest_NQR_line_MHz": 5.16}}}, "ground_state": {"method": "r²SCAN+rVV10", "program": "dft", "energy_above_hull_meV_per_atom": 76, "magnetic_order": "none"}, "notes_on_the_results": {"notes": ["By Löwdin's projections, In1's p orbital along the axis of Vzz holds 0.54 electrons, and the two across it 0.49 each on average; In2's p orbital along the axis of Vzz holds 0.55 electrons, and the two across it 0.49 each on average. These counts move charge from anions to cations, so they compare only between sites with like neighbours, and to about 0.03 electron. In our tests an imbalance of under 0.2 electron followed the gradient poorly."]}, "run_times": {"this_property": ["r²SCAN+rVV10 single point with electric field gradients (24 atoms, 60 k-points): 45 s on 16 vCPUs (Intel Xeon).", "r²SCAN+rVV10 single point (24 atoms, 60 k-points): 39 s on 16 vCPUs (Intel Xeon).", "Together these used 22 vCPU-minutes."]}}